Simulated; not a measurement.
{"formula": "Cu12Zn5Ga2", "space_group": "C2/m", "property": "orbital make-up of the electronic states", "method": {"name": "r²SCAN, with Löwdin's projections of the states", "program": "our DFT code", "known_error": "In our tests on 61 crystals, our DFT code and VASP agreed within 0.05 eV on a centre and 1 point on a share nine times in ten, but another choice of orbitals often changes a share by 10 to 60% of itself, and typically moves a centre by 0.1 eV, or by 0.3 for an early metal's d and 0.7 for a metal's p."}, "notes": ["Our DFT code projects the states on free atoms' orbitals, made orthogonal by Löwdin's method, and our own script averages over energy, so counts and shares are approximate.", "A shell's centre is the mean energy of the middle 80% of its filled states, over all its element's atoms, and its marks are the means around their 10% and 90% points. Its count includes its share of the bonds, so a formally empty shell has one too.", "In our tests against measurement (in arXiv:1505.05245 and arXiv:2007.11150), r²SCAN put the d states of Zn and Cd 1.6 to 3.2 eV too high.", "Energies are from the Fermi level, and states are counted down to −12 eV, or −17 for Zn 3d, Ga 4s and Ga 4p. A shell may have gaps between its marks, so its centre is a mean and needn't be a level. Weight in a distant band can pull a mark far out, and the centre too.", "Densities of states are of both spins, and are converged to about 5%, except beside narrow peaks and in dips. Those at the Fermi level are averaged over about 0.1 eV, so beside a steep edge they take in its tail."], "caution": "Some of these results are doubtful; see the notes after them.", "structure": {"cell": {"a": 12.532, "b": 8.244, "c": 4.727, "beta": 102.28}, "sites": [["Cu", "4i", 0.1432, 0, 0.4369], ["Cu", "4i", 0.4477, 0, 0.2081], ["Cu", "8j", 0.1016, 0.2524, 0.1048], ["Cu", "8j", 0.1999, 0.258, 0.7028], ["Zn", "2a", 0, 0, 0], ["Zn", "4i", 0.2284, 0, 0.9969], ["Zn", "4i", 0.3448, 0, 0.6137], ["Ga", "4h", 0, 0.2244, 0.5]], "relaxed_in": "r²SCAN", "starting_structure": "a calculated one from the Alexandria database"}, "values": {"filled_shells": {"Cu 3d": {"electrons_per_atom": 9.8, "centre_eV": -3.31, "lower_mark_eV": -4.6, "upper_mark_eV": -2.3}, "Zn 3d": {"electrons_per_atom": 10.0, "centre_eV": -7.71, "lower_mark_eV": -8.1, "upper_mark_eV": -7.0}, "Ga 4s": {"electrons_per_atom": 1.4, "centre_eV": -6.89, "lower_mark_eV": -9.8, "upper_mark_eV": -1.4}, "Ga 4p": {"electrons_per_atom": 3.0, "centre_eV": -3.82, "lower_mark_eV": -7.6, "upper_mark_eV": -0.7}}, "states_at_the_fermi_level_per_eV_per_atom": 0.25, "mean_states_per_eV_per_atom_in_ranges_from_the_fermi_level": {"−1.5 to 0 eV": 0.32, "−0.3 to 0 eV": 0.28, "0 to 0.3 eV": 0.24, "0 to 1.5 eV": 0.23}, "shares_at_the_fermi_level_percent": {"Cu 3d": 22, "Ga 4p": 16, "Ga 4s": 3, "Zn 3d": 1, "the rest": 58}, "states_at_the_fermi_level_per_eV_per_atom_of_its_element": {"Cu 3d": 0.085, "Zn 3d": 0.006, "Ga 4s": 0.082, "Ga 4p": 0.39}}, "ground_state": {"method": "r²SCAN", "program": "our DFT code", "energy_above_hull_meV_per_atom": 51, "magnetic_order": "none"}, "notes_on_the_results": {"notes": ["Within 1.5 eV of the Fermi level the density of states, per eV and atom and averaged over about 0.1 eV, is highest (0.42) at the lower end of that range. Within 1.5 eV of the Fermi level it is lowest (0.19) at the upper end of that range.", "The rest of the states lies in shells that aren't named, such as most elements' outer s, or in no orbital, as between the atoms. At the Fermi level it is so large that the named shells are a poor description. Most metals' empty p shells aren't projected on, so their neighbours' counts and shares take in part of that weight."]}, "run_times": {"this_property": ["Our DFT code, r²SCAN single point with density of states (19 atoms, 200 k-points, 1,400-point k-mesh for the density of states): 3.3 min on 16 vCPUs (Intel Xeon)."]}}